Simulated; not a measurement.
{"formula": "La2CoPt", "space_group": "Amm2", "property": "orbital make-up of the electronic states", "method": {"name": "r²SCAN, with Löwdin's projections of the states", "program": "our DFT code", "known_error": "In our tests on 61 crystals, our DFT code and VASP agreed within 0.05 eV on a centre and 1 point on a share nine times in ten, but another choice of orbitals often changes a share by 10 to 60% of itself, and typically moves a centre by 0.1 eV, or by 0.3 for an early metal's d and 0.7 for a metal's p."}, "notes": ["Our DFT code projects the states on free atoms' orbitals, made orthogonal by Löwdin's method, and our own script averages over energy, so counts and shares are approximate.", "A shell's centre is the mean energy of the middle 80% of its filled states, over all its element's atoms, and its marks are the means around their 10% and 90% points. Its count includes its share of the bonds, so a formally empty shell has one too.", "Energies are from the Fermi level, and states are counted down to −12 eV, or −17 for La 5d. A shell may have gaps between its marks, so its centre is a mean and needn't be a level. Weight in a distant band can pull a mark far out, and the centre too.", "Densities of states are of both spins, and are converged to about 5%, except beside narrow peaks and in dips. Those at the Fermi level are averaged over about 0.1 eV, so beside a steep edge they take in its tail.", "The rest of the states lies in shells that aren't named, such as most elements' outer s, or in no orbital, as between the atoms. Most metals' empty p shells aren't projected on, so their neighbours' counts and shares take in part of that weight.", "The d shell of La is wide enough to take in part of the neighbours' states, so its weight in the filled states and at the Fermi level can be too high.", "The f shell of La is empty in the free atom, so its count is mixed in from other states, and its weight in the filled states and at the Fermi level depends much on the projection.", "These states are calculated without spin–orbit coupling, which would split Pt 5d.", "The remaining notes are on the crystal's structure and ground state.", "r²SCAN puts the magnetic metals Cr, Fe and Co too low in energy beside many of their compounds, so one that has been made can seem unstable, most of all where that element is among its competing phases.", "r²SCAN can give a metal moments that are too large, or that the real one lacks, and can choose the wrong order."], "structure": {"cell": {"a": 4.495, "b": 3.959, "c": 10.876}, "sites": [["La", "2a", 0, 0, 0], ["La", "2b", 0.5, 0, 0.2802], ["Co", "2a", 0, 0, 0.7265], ["Pt", "2b", 0.5, 0, 0.5662]], "relaxed_in": "r²SCAN", "starting_structure": "a calculated one from the Open Quantum Materials Database"}, "values": {"filled_shells": {"La 5d": {"electrons_per_atom": 2.3, "centre_eV": -2.1, "lower_mark_eV": -4.3, "upper_mark_eV": -0.3}, "La 4f": {"electrons_per_atom": 0.2, "centre_eV": -1.75, "lower_mark_eV": -3.8, "upper_mark_eV": -0.3}, "Co 3d": {"electrons_per_atom": 7.8, "centre_eV": -1.55, "lower_mark_eV": -2.8, "upper_mark_eV": -0.6}, "Pt 5d": {"electrons_per_atom": 8.9, "centre_eV": -3.49, "lower_mark_eV": -4.1, "upper_mark_eV": -2.3}}, "states_at_the_fermi_level_per_eV_per_atom": 0.58, "mean_states_per_eV_per_atom_in_ranges_from_the_fermi_level": {"−1.5 to 0 eV": 1.05, "−0.3 to 0 eV": 0.67, "0 to 0.3 eV": 0.64, "0 to 1.5 eV": 0.94}, "shares_at_the_fermi_level_percent": {"La 5d": 52, "Co 3d": 17, "La 4f": 5, "Pt 5d": 5, "the rest": 21}, "states_at_the_fermi_level_per_eV_per_atom_of_its_element": {"La 5d": 0.6, "La 4f": 0.059, "Co 3d": 0.4, "Pt 5d": 0.11}}, "ground_state": {"method": "r²SCAN", "program": "our DFT code", "energy_above_hull_meV_per_atom": 132, "magnetic_order": "antiferromagnetic"}, "notes_on_the_results": {"notes": ["Within 1.5 eV of the Fermi level the density of states, per eV and atom and averaged over about 0.1 eV, is highest (1.67) at −1.05 eV. It stays above half of that from −1.18 to −0.33 eV. Within 1.5 eV of the Fermi level it is lowest (0.20) at −1.30 eV."]}, "run_times": {"this_property": ["Our DFT code, r²SCAN single point with density of states (8 atoms, 10×10×10 k-mesh, 18×18×18 k-mesh for the density of states, spin-polarised): 3.4 min on 16 vCPUs (AMD EPYC)."]}}